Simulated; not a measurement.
{"formula": "Ca4Zn", "space_group": "I4/mmm", "property": "relaxed structure and formation energy", "method": {"name": "r²SCAN", "program": "dft", "known_error": "On alloys and other crystals with few anions or none in our tests, it missed measured formation enthalpies by 0.05 eV per atom and volumes by 1.5% on average. Its competing phases and elements may have used one too. Put on one zero, their energies agreed within 0.13 meV per atom in nine of ten, but about one magnetic run in fifty ended in another state."}, "notes": ["A learned potential took the relaxation's first steps, and DFT finished it. No distortion of lower symmetry was looked for, except any that an order of spins or orbitals brings, so the crystal may be unstable against one.", "The hull is built from a list of measured and predicted phases of these elements, in the same method. Most of those were relaxed by a learned potential and then loosely by DFT, which in a few left the potential's cell as it was.", "The states at the Fermi level are averaged over about 0.1 eV.", "A label such as Ca1 counts that element's sites, in the structure's order.", "The formation energy is relative to fcc Ca and hcp Zn.", "Our list of phases has no other structure of this formula, so none was compared."], "structure": {"cell": {"a": 3.777, "c": 24.702}, "sites": [["Ca", "4e", 0, 0, 0.1907], ["Ca", "4e", 0, 0, 0.4292], ["Zn", "2a", 0, 0, 0]], "relaxed_in": "r²SCAN", "before_relaxation": {"source": "a calculated one from the Alexandria database", "space_group": "I4/mmm", "cell": {"a": 3.778, "c": 24.51}, "sites": [["Ca", "4e", 0, 0, 0.191], ["Ca", "4e", 0, 0, 0.4281], ["Zn", "2a", 0, 0, 0]]}}, "values": {"formation_energy_eV_per_atom": -0.093, "energy_above_hull_meV_per_atom": 9, "cohesive_energy_eV_per_atom": 2.05, "band_gap_eV": 0.0, "states_at_fermi_level_per_eV_per_atom": 1.04, "unenhanced_sommerfeld_coefficient_mJ_per_K2_per_mol_of_atoms": 2.45, "density_g_per_cm3": 2.13, "volume_Å3_per_atom": 35.25, "magnetic_order": "none", "dimensions_of_bonding": 3, "is_polar": false, "nearest_neighbours_Å": {"Ca–Zn": 3.19, "Ca–Ca": 3.5}, "neighbours": {"Ca1": "12 Ca (4 at 3.78, 4 at 3.97 and 4 at 3.99 Å) [cuboctahedron]", "Ca2": "4 Zn at 3.19 Å and 9 Ca (1 at 3.50, 4 at 3.78 and 4 at 3.99 Å)", "Zn": "8 Ca at 3.19 Å [cube]"}, "shortest_distances_of_other_pairs_Å": {"Zn–Zn": 3.78}, "lowest_mixture_of_other_formulas": [{"formula": "Ca2Zn", "space_group": "I4/mmm", "share_of_atoms": 0.6, "formation_energy_eV_per_atom": -0.171, "structure_is_by_analogy": true}, {"formula": "Ca", "share_of_atoms": 0.4}], "energy_above_that_mixture_meV_per_atom": 9}, "notes_on_the_results": {"notes": ["The relaxed crystal is itself among the listed phases, one from Alexandria.", "Weak moments appear on a coarse mesh of k-points, but not on the finest."]}, "run_times": {"relaxation_and_ground_state": ["The learned potential PET-MAD, first guess at the structure, which DFT may not use (5 atoms): 12 s on 4 vCPUs (AMD EPYC).", "r²SCAN single point, 8 runs: from 7 s (5 atoms, 243 k-points, light settings) to 27 s (10 atoms, 100 k-points, spin-polarised, light settings) on 4 vCPUs (AMD EPYC), summing to 2.2 min.", "r²SCAN single point (10 atoms, 100 k-points, spin-polarised, light settings): 9 s on 16 vCPUs (AMD EPYC).", "r²SCAN relaxation (5 atoms, 200 k-points, spin-polarised, 5 steps): 40 s on 4 vCPUs (AMD EPYC).", "r²SCAN relaxation (5 atoms, 484 k-points, spin-polarised, 5 steps): 26 s on 16 vCPUs (AMD EPYC).", "r²SCAN single point with band energies (5 atoms, 256 k-points, bands at 119 k-points): 24 s on 4 vCPUs (AMD EPYC).", "Together these used 23 vCPU-minutes."]}}